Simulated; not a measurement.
{"formula": "Ag3VSe3S", "space_group": "R3m", "property": "point defect", "of": {"defect": "Fe on V's site"}, "method": {"name": "r²SCAN+rVV10 supercell at one k-point, searched from several starting structures in PBEsol, corrected for its size, and set against HSE06's band edges", "program": "VASP 6.6.1, with our DFT code for the band edges and the permittivity, and pydefect 0.10.1 for the correction", "known_error": "Twenty-nine levels of Ti to Cu, nearly all in tetrahedral semiconductors, were 0.2 eV from measured ones on average, but both in gaps of over 3.5 eV were 0.8 too high; formation energies were 0.5 eV off for Schottky and Frenkel pairs, nearly all in halides, and a like calculation of neutral oxygen vacancies was 0.8 eV off."}, "notes": ["Charges from +1 to −3 were calculated, in a supercell of 48 atoms whose images lie 10.3 Å apart. There, at one mean-value k-point, away from Γ, VASP relaxed 24 defect structures with PBEsol, and then, with r²SCAN+rVV10, the best at each charge that the defect held. A relaxation stops, often at its first step in the second functional, once it is predicted to gain under 4 meV more in the first or 8 meV in the second, and that gain is counted. One that runs out of steps may have up to 50 meV left. The size correction (after Kumagai and Oba) uses a static permittivity of 6.5 to 6.9 by axis.", "The remaining notes are on the crystal's structure and ground state.", "r²SCAN+rVV10 puts Cu's and Ag's filled d levels too high, so such a compound's gap is typically 0.6 to 1.1 eV too narrow, and can close."], "caution": "Some of these results are doubtful; see the notes after them.", "structure": {"cell": {"a": 8.378, "c": 10.852}, "sites": [["Ag", "9b", 0.1674, 0.8326, 0], ["V", "3a", 0, 0, 0.1655], ["Se", "9b", 0.1562, 0.8438, 0.2374], ["S", "3a", 0, 0, 0.9614]], "relaxed_in": "r²SCAN+rVV10", "starting_structure": "a calculated one from the Open Quantum Materials Database"}, "values": {"host_band_gap_eV": 1.55, "stable_charges": [0, -1, -2], "transition_levels": [{"charges": "0/-1", "above_valence_band_eV": 0.47, "below_conduction_band_eV": 1.08}, {"charges": "-1/-2", "above_valence_band_eV": 1.11, "below_conduction_band_eV": 0.44}], "formation_energy_with_fermi_level_at_valence_band_top_eV": {"0": 1.2, "-1": 1.68, "-2": 2.79}, "formation_energy_with_fermi_level_in_mid_gap_eV": 0.9, "growth_for_these_energies": {"favours_the_defect": "most", "chemical_potentials_from_elements_at_0_K_eV": {"Fe": -0.94, "V": -2.48}, "in_equilibrium_with": ["the phases into which the crystal would decompose, in its place", "solid AgSe₂ (structure by analogy)", "solid Ag₂Se from the Materials Project", "solid V₅Se₈ from the Materials Project", "solid AgFeSe₂ from our own calculations"]}, "unpaired_electrons": {"0": 3, "-1": 4, "-2": 5}, "capture_of_a_carrier": {"charge_before": 0, "captures": "electron", "zero_phonon_line_eV": 1.08, "relaxation_energy_eV": 0.08, "mean_phonon_energy_meV": null, "huang_rhys_factor": null, "classical_barrier_to_nonradiative_capture_eV": null, "emission_peak_if_radiative_eV": 1.0, "emission_width_at_300_K_eV": 0.15}}, "ground_state": {"method": "r²SCAN+rVV10", "program": "our DFT code", "energy_above_hull_meV_per_atom": 92, "magnetic_order": "none"}, "notes_on_the_results": {"notes": ["Aligned by the mean electrostatic potential, HSE06's valence-band top lies 0.30 eV below r²SCAN+rVV10's, and its conduction-band bottom 0.49 eV above r²SCAN+rVV10's, whose gap is 0.75 eV with the supercell's settings. Unless it is said below, a deep level stays put while those edges move, so its depth changes by that edge's shift.", "At a charge of −2, with five unpaired electrons and 75% of the atoms' spin on one Fe, it has 1 S at 2.33 Å and 3 Se at 2.56 Å, where V had 1 S at 2.21 Å and 3 Se at 2.40 Å. At a charge of −1, with four unpaired electrons and 84% of the atoms' spin on one Fe, it has 1 S at 2.28 Å and 3 Se at 2.50 Å, where V had 1 S at 2.21 Å and 3 Se at 2.40 Å. At a charge of 0, with three unpaired electrons and 86% of the atoms' spin on one Fe, it has 1 S at 2.25 Å and 3 Se at 2.45 Å, where V had 1 S at 2.21 Å and 3 Se at 2.40 Å.", "These energies put the crystal 92 meV per atom above its competing phases of other formulas, so it is taken as level with them, which narrows the chemical potentials' range or fixes them.", "At a charge of 0 the defect can capture an electron from the conduction-band bottom, which frees 1.08 eV. The atoms then move, by 2.4 amu^½ Å in mass-weighted distance, and give 0.08 eV to phonons, so the emission peaks at 1.00 eV. They relax too little within the cell for the phonons' energy to be told from noise, but by a classical estimate the band is 0.15 eV wide at half its height at 300 K. As it came, that energy is 21 meV, for a Huang–Rhys factor of 3.8, which is only for information. The two states' parabolas cross 3.1 eV up, which is the classical barrier to capture without light. Any error in HSE06's gap passes into these energies. This isn't the light of a transition within Fe's own d or f shells, which wasn't calculated. With so little relaxation the barrier can't be told from noise either. In our tests in GaN, this method's emission peaks were 0.15 to 0.9 eV too low.", "At a charge of −2 at least one starting structure didn't settle, or rearranged the whole cell, and is left out. Where Fe has a partly filled d or f shell, its levels are less sure, since r²SCAN misplaces such a shell.", "With the Fermi level less than 0.16 eV below the conduction-band bottom its energy is below zero, so it would form until it had pushed the Fermi level back. No growth is in equilibrium with so unstable a crystal. Its own atoms' chemical potentials are on average 0.09 eV higher than those that are used, and one element's may be many times that, which would shift the formation energies, but not the levels.", "The level (−1/−2) lies inside r²SCAN's own conduction band, and would leave the gap if it moved with that edge to HSE06's. Only the nearest neighbours are listed, so longer bonds may be left out."]}, "run_times": {"this_property": ["Our DFT code, r²SCAN single point, 2 runs (8 atoms): 10 s (54 k-points) and 15 s (196 k-points) on 4 vCPUs (AMD EPYC).", "Our DFT code, r²SCAN single point with band energies, 3 runs (8 atoms, 108 k-points): from 9 s (bands at 8 k-points) to 44 s (bands at 26 k-points) on 4 vCPUs, summing to 85 s.", "Our DFT code, HSE06 single point with band energies (8 atoms, 80 k-points, bands at 3 k-points): 2.4 min on 16 vCPUs (Intel Xeon).", "Our DFT code, r²SCAN single point with band energies (8 atoms, 108 k-points, bands at 4 k-points): 11 s on 4 vCPUs (Intel Xeon).", "Our DFT code, r²SCAN DFPT Γ-point phonons, permittivity and Born charges with their ground state (8 atoms, 108 k-points, further k-points of its own for the field's response): 53 s on 16 vCPUs (Intel Xeon).", "pydefect, finite-size charge corrections, 25 runs: 2 to 3 s each on 4 vCPUs, summing to 58 s.", "Its runs, timed or not, include those on the perfect crystal, and any on an element, but not those behind its hull of competing phases."]}}